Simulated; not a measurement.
{"formula": "Rb6OSI2", "space_group": "Fm-3m", "property": "refractive index and optical absorption", "method": {"name": "r²SCAN+rVV10 by independent particles, moved to HSE06's gap, without excitons, local fields, phonons or spin–orbit coupling", "program": "dft", "known_error": "In our tests on 54 crystals with direct gaps over 1.2 eV, it missed the refractive index measured below the gap by 3% on average, while Abbe numbers were about a quarter too high, and absorption near the edge was often only half the measured."}, "notes": ["If p, d or f levels of I form a band edge, spin–orbit coupling mixes them, which can brighten a weak or forbidden transition, though not one that parity forbids.", "The onsets share the error of HSE06's gap. In our tests on 150 semiconductors to which it gave 1 to 4 eV, HSE06 missed the measured gap by 0.3 eV on average, and was up to about 1 eV too narrow in ionic ones.", "The remaining notes are on the crystal's structure and ground state.", "The gap in r²SCAN+rVV10 is typically 20 to 30% too narrow, by our tests."], "caution": "Some of these results are doubtful; see the notes after them.", "values": {"refractive_index_at_long_wavelengths": 1.72, "electronic_permittivity": 2.96, "refractive_index_at_589_nm": 1.82, "abbe_number": null, "onset_of_direct_absorption_at_1_per_μm_eV": 2.01, "onset_above_band_gap_eV": 0.05, "onset_of_direct_absorption_at_10_per_μm_eV": 4.37, "direct_absorption_at_589_nm_per_μm": 1.5, "efficiency_of_an_ideal_solar_cell_0.5_μm_thick_by_direct_absorption_percent": 19.2}, "structure": {"cell": {"a": 11.697}, "sites": [["Rb", "24e", 0.2329, 0, 0], ["O", "4a", 0, 0, 0], ["S", "4b", 0.5, 0.5, 0.5], ["I", "8c", 0.25, 0.25, 0.25]], "relaxed_in": "r²SCAN+rVV10", "starting_structure": "a calculated one from the Alexandria database"}, "ground_state": {"method": "r²SCAN+rVV10", "program": "dft", "energy_above_hull_meV_per_atom": 61, "magnetic_order": "none"}, "notes_on_the_results": {"notes": ["Every transition is moved up by 0.74 eV, which makes the least direct gap 1.96 eV, as in HSE06. That is also its band gap.", "The transition across r²SCAN+rVV10's least direct gap, at Γ, is weak: its Kane energy 2|p|²/m is 0.68 eV, as a mean over polarisations. That is summed over the 3 transitions within about 0.03 eV of the lowest. The first transition at that point whose mean Kane energy is 1 eV or more lies 2.58 eV higher.", "Up to 9 eV, the mean ε₂, smoothed by 0.1 eV, has peaks of 0.98 at 4.6 eV, 4.2 at 7.7 eV and 3.6 at 8.7 eV.", "Light of 589 nm lies above the direct gap, so the index there is the real part of a complex one, which we haven't tested and which can change fast with the wavelength. The index doesn't rise from 656 nm to 486, where it is 1.80 and 1.78, so it has no Abbe number.", "Sunlight (AM1.5G) offers 15.5 mA/cm² above the band gap of 1.96 eV, of which a film 500 nm thick on a mirror, with no reflection at its front, absorbs 12.6. With only the radiative loss of a perfect absorber with that gap, a film's efficiency would be 19.2%."]}, "run_times": {"this_property": ["HSE06 single point (10 atoms, 4×4×4 k-mesh): 22 s on 16 vCPUs (Intel Xeon).", "r²SCAN+rVV10 single point with independent-particle optics (10 atoms, 4×4×4 k-mesh, 117 bands, k·p interpolation between the k-points): 41 s on 4 vCPUs (Intel Xeon).", "r²SCAN+rVV10 single point with independent-particle optics (10 atoms, 4×4×4 k-mesh, 1 k-point for the optics, 19 empty bands): 34 s on 4 vCPUs (Intel Xeon).", "Together these used 11 vCPU-minutes."]}}